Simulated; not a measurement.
{"formula": "La3Ga", "space_group": "Pm-3m", "property": "Bader charges", "method": {"name": "r²SCAN, with Bader's analysis of the density", "program": "our DFT code", "known_error": "In our tests on over 100 crystals, our DFT code's and VASP's mean charges of an element differed by 0.01 e in the median, and by about 0.3 e at most, in perchlorates, where our DFT code's match a calculation with all the electrons."}, "notes": ["A Bader charge is not an oxidation state: in a salt it's usually smaller, and in an alloy it also counts how the atoms share the space.", "Our own script averages the atoms' charges, and gives any maximum of the density on a bond between two like atoms of a non-metal or metalloid to those atoms.", "Electrons between the atoms, as in an electride, count as an atom's unless the density has a maximum there.", "The remaining notes are on the crystal's structure and ground state.", "A real form can lie above another if it is made at high pressure or temperature. DFT can also misrank two forms, as r²SCAN puts rutile above anatase, and hcp Co above bcc."], "structure": {"cell": {"a": 4.933}, "sites": [["La", "3c", 0, 0.5, 0.5], ["Ga", "1a", 0, 0, 0]], "relaxed_in": "r²SCAN", "starting_structure": "a calculated one from the Materials Project"}, "values": {"mean_charges_e": {"La": 0.55, "Ga": -1.65}, "mean_basin_volumes_Å3": {"La": 28.5, "Ga": 34.5}}, "ground_state": {"method": "r²SCAN", "program": "our DFT code", "energy_above_hull_meV_per_atom": 72, "magnetic_order": "none"}, "notes_on_the_results": {"notes": ["The remaining notes are on the crystal's structure and ground state.", "The crystal lies 72 meV per atom above another structure of this formula, one from our own calculations in space group P2_1/c."]}, "run_times": {"this_property": ["Our DFT code, r²SCAN single point with Bader charges (4 atoms, 2,048 k-points): 9 s on 4 vCPUs (AMD EPYC)."]}}